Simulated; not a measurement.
{"material": "amorphous SiO₂/largely crystalline HfO₂ with an oxide layer of 75% Gd and 25% Sr", "family": "dipole layers between amorphous silica and largely crystalline hafnia", "design": {"dopant": "Sr", "codopant": "Gd", "share": 75}, "added_cations_1e14_per_cm2": {"Gd": 5.44, "Sr": 1.81}, "method": "Learned potentials made this structure. NEP89 quenched the two films, and PET-MAD relaxed them, and then, with every mass set to 25 u, melted the middle of the stack at 5000 K, held it at 3200 K for 4.5 ps, cooled it to 1400 K in 9 ps and then to 100 K, and relaxed it. r²SCAN in VASP at 420 eV (PAW, Γ point, dipole correction) then relaxed it for up to 12 steps, towards 0.12 eV/Å. Atoms tagged 0 stayed where the potentials put them, and those tagged 2 moved as one body. A threshold shift is the vacuum step of a blank, which is the same stack with a layer of HfO₂, less this stack's. The learned potential is poor for open 4f shells, so it melted Y in place of Gd, and only the DFT relaxation tells the two apart. There Gd is trivalent, with its 4f electrons held in the core, so their levels are left out of the gap. Our DFT code has no PAW file of Eu, Gd or Yb with 4f in the core, so VASP calculated these cells. The undoped ones are our DFT code's.", "check_against_measurements": "This method missed its check: for six elements, differences between mean shifts were 0.32 V off, where 0.25 was allowed and predicting no change gives 0.44. That supports a large change's direction, and not its size. The other quantities are unchecked. Measured with Gd alone, in other stacks: about −0.35 V from a cap of unknown dose, though +0.11 V without the gate's silicon overlayer (Caraveo-Frescas et al., Applied Physics Letters, 2012). Measured with Sr alone, in other stacks: the most negative of five caps of unknown dose (Kirsch et al., Applied Physics Letters, 2008), whose shifts were 0.25 to 0.6 V in size (Sivasubramani et al., VLSI Symposium 2007).", "limits": "There is no silicon channel, gate metal or fixed charge, and the layer was put at the interface by hand. The potentials have no explicit long-range electrostatics. PET-MAD's energies favour large dipoles more than r²SCAN's do, so it probably exaggerates differences between layers. The slab's free faces can set its gap. The melt's height is fixed by an assumed volume for each oxide, which the added thickness mostly repeats.", "note": "This is one small glass. Its step scatters from glass to glass by 0.6 to 1.2 V, depending on the layer, so only the mean of many is a prediction. A state's shares are of its weight inside VASP's PAW spheres, and another division would give other shares.", "zero_of_the_shifts": "The blank only adds HfO₂ to HfO₂, which should shift nothing, yet its vacuum step lies 0.26 ± 0.05 V from that of the stack with no layer, for an unknown cause. So the zero of these shifts is unsure by about that much, and those from the blank were mostly more negative than the measured ones.", "threshold_shift_of_all_cells_V": {"mean": -0.618, "standard_error": 0.074, "cells": 128, "mean_from_the_stack_with_no_layer": -0.353}, "r2SCAN": {"vacuum_step_hafnia_less_silica_eV": 0.117, "slab_gap_eV": 3.45, "highest_filled_state_shares": {"O": 0.95, "Si": 0.0, "Hf": 0.05, "Gd": 0.0, "Sr": 0.0}, "lowest_empty_state_shares": {"O": 0.53, "Si": 0.46, "Hf": 0.0, "Gd": 0.01, "Sr": 0.0}, "threshold_shift_V": -0.851, "largest_force_left_eV_per_angstrom": 0.563, "dopants": {"Gd": {"effective_coordination_number": 5.36, "oxygen_bond_angstrom": 2.294, "share_of_its_oxygens_on_Si": 0.41, "share_of_its_oxygens_on_Hf": 0.59}, "Sr": {"effective_coordination_number": 4.48, "oxygen_bond_angstrom": 2.479, "share_of_its_oxygens_on_Si": 0.27, "share_of_its_oxygens_on_Hf": 0.73}}, "Si_O_Si_bridges": 42, "oxygens_on_one_Si": 11, "O_O_bonds": 0}, "structure_from_the_learned_potentials": {"cell_angstrom": [10.5, 10.5, 29.0], "elements": "O O Si O O O O O O O Si O O O Si Si O O Si Si O O Si Si O O Si O Si Si O Si Si Si Si Si O Si Si O Si O Si O O O O O Si O O O O O O Si O O O O O O O Si O O Si O O O O O O Hf Hf Hf O O O Hf O O O O O Hf O O O Hf Hf Hf O O O Hf O O O O O Hf O O O O O O O Hf O O O O Hf O Hf O O Hf Hf O O O Hf O O O O O Hf O Hf Hf Hf Hf O Hf O O O Hf O Hf O O Gd Gd Gd Sr O O O Gd O O Sr Gd O O O Gd O", "tags": "1010001011010010111101101000001110001111111110101111000010000010000101112211222121112211111212222121121221212212111112122111222222211112111222211111111111111111111", "positions_angstrom": [[8.55, 8.838, 9.956], [10.096, 2.97, 5.993], [1.865, 0.154, 11.129], [10.276, 7.886, 8.116], [8.275, 9.634, 7.473], [0.673, 5.413, 7.235], [8.421, 5.341, 10.109], [6.567, 9.819, 5.328], [1.082, 5.925, 9.617], [2.052, 9.48, 12.157], [7.968, 6.648, 6.342], [6.64, 9.746, 15.865], [10.433, 0.871, 7.538], [6.603, 4.826, 8.334], [6.235, 3.393, 15.225], [10.237, 1.318, 5.983], [3.272, 1.039, 10.651], [9.452, 1.752, 13.387], [9.919, 1.721, 11.867], [2.21, 5.293, 10.682], [8.426, 7.992, 5.486], [2.986, 6.043, 14.081], [5.795, 3.728, 12.446], [3.906, 7.888, 7.892], [3.412, 6.328, 10.776], [9.047, 0.356, 5.358], [1.273, 0.52, 8.369], [5.052, 3.951, 6.512], [8.095, 9.594, 5.86], [8.754, 8.41, 8.425], [6.421, 4.01, 10.951], [4.615, 7.409, 10.688], [3.112, 2.375, 9.621], [2.573, 0.771, 5.829], [4.541, 2.48, 6.963], [5.128, 10.182, 5.993], [7.454, 9.789, 12.324], [4.568, 5.655, 14.265], [7.911, 10.126, 10.798], [6.599, 0.222, 10.117], [6.753, 5.232, 9.918], [4.684, 8.338, 11.976], [1.617, 5.15, 13.736], [2.827, 3.835, 10.275], [0.472, 6.071, 14.394], [2.347, 10.496, 7.264], [7.226, 3.767, 16.394], [4.578, 6.407, 7.743], [9.402, 4.127, 9.894], [1.459, 5.138, 12.101], [6.001, 6.58, 10.339], [9.77, 3.239, 11.111], [7.896, 7.128, 7.911], [5.435, 1.147, 6.675], [3.135, 2.264, 6.167], [9.962, 4.317, 6.955], [9.143, 0.723, 10.877], [4.354, 2.448, 8.57], [2.32, 7.533, 7.653], [6.473, 6.124, 5.985], [8.878, 5.3, 6.232], [1.109, 0.936, 5.148], [4.22, 8.363, 9.406], [0.96, 6.769, 8.129], [9.624, 3.639, 8.402], [4.681, 8.892, 6.878], [5.628, 5.337, 7.136], [1.744, 2.017, 8.838], [3.78, 10.468, 5.069], [1.003, 1.4, 11.733], [1.763, 3.666, 14.36], [1.223, 10.118, 9.697], [5.814, 5.729, 21.92], [7.069, 2.227, 23.502], [10.429, 6.176, 16.33], [5.72, 2.335, 19.708], [8.537, 5.731, 22.107], [5.815, 2.228, 21.92], [5.777, 0.478, 23.876], [5.836, 9.076, 19.821], [5.775, 7.484, 23.876], [4.998, 0.422, 20.283], [4.62, 6.063, 18.021], [9.512, 0.601, 16.344], [0.522, 3.98, 23.868], [9.654, 7.479, 22.395], [9.838, 4.067, 20.31], [9.266, 2.434, 18.435], [7.216, 6.1, 18.019], [5.523, 0.534, 16.975], [1.801, 0.055, 16.797], [7.071, 9.226, 23.502], [7.006, 3.952, 19.447], [3.29, 2.23, 22.116], [5.818, 9.224, 21.918], [9.652, 3.979, 22.394], [0.523, 0.479, 23.869], [1.588, 6.062, 17.469], [8.539, 9.228, 22.108], [4.619, 4.036, 20.252], [1.845, 7.346, 19.83], [4.401, 7.482, 22.406], [3.607, 0.644, 16.386], [8.219, 7.477, 23.925], [2.964, 3.979, 23.928], [9.868, 7.486, 20.318], [5.776, 3.982, 23.877], [1.768, 3.978, 19.571], [8.216, 3.979, 23.92], [1.814, 9.228, 23.501], [5.663, 1.898, 15.362], [0.522, 7.479, 23.869], [9.716, 5.777, 18.385], [10.074, 0.476, 20.107], [5.8, 5.758, 19.646], [4.715, 2.229, 18.064], [0.428, 2.436, 19.65], [0.565, 5.723, 21.912], [6.855, 3.644, 13.716], [1.815, 5.727, 23.5], [7.071, 5.729, 23.501], [4.568, 7.547, 20.235], [7.548, 9.275, 18.579], [5.003, 5.126, 12.791], [9.652, 0.48, 22.396], [3.287, 9.232, 22.116], [2.963, 0.48, 23.931], [3.288, 5.731, 22.114], [0.562, 2.227, 21.914], [8.218, 0.478, 23.923], [4.403, 0.48, 22.407], [6.971, 1.171, 18.364], [8.88, 0.388, 18.204], [0.782, 9.084, 19.846], [8.592, 7.535, 18.743], [4.404, 3.982, 22.404], [7.084, 7.382, 20.128], [8.359, 4.212, 17.978], [2.259, 8.69, 15.997], [0.564, 9.224, 21.914], [8.535, 2.228, 22.107], [1.816, 2.229, 23.5], [2.962, 7.479, 23.929], [0.737, 5.651, 19.771], [9.83, 4.302, 16.317], [4.9, 2.396, 12.498], [3.106, 7.686, 18.029], [6.36, 7.695, 16.55], [10.406, 2.404, 15.294], [3.235, 4.016, 17.715], [10.074, 9.075, 18.25], [4.815, 4.343, 15.256], [5.177, 7.025, 14.828], [5.275, 0.082, 11.826], [8.797, 7.438, 16.428], [4.176, 10.429, 13.71], [8.557, 9.845, 14.482], [3.16, 8.608, 13.869], [1.256, 1.75, 17.909], [5.016, 9.066, 17.887], [1.484, 0.978, 14.998], [3.484, 1.775, 14.416], [2.23, 9.711, 18.676]]}, "structure_after_r2SCAN": {"cell_angstrom": [10.5, 10.5, 29.0], "elements": "O O Si O O O O O O O Si O O O Si Si O O Si Si O O Si Si O O Si O Si Si O Si Si Si Si Si O Si Si O Si O Si O O O O O Si O O O O O O Si O O O O O O O Si O O Si O O O O O O Hf Hf Hf O O O Hf O O O O O Hf O O O Hf Hf Hf O O O Hf O O O O O Hf O O O O O O O Hf O O O O Hf O Hf O O Hf Hf O O O Hf O O O O O Hf O Hf Hf Hf Hf O Hf O O O Hf O Hf O O Gd Gd Gd Sr O O O Gd O O Sr Gd O O O Gd O", "tags": "1010001011010010111101101000001110001111111110101111000010000010000101112211222121112211111212222121121221212212111112122111222222211112111222211111111111111111111", "positions_angstrom": [[8.67, 8.982, 9.922], [10.096, 2.97, 5.993], [1.865, 0.157, 11.106], [10.276, 7.886, 8.116], [8.275, 9.634, 7.473], [0.673, 5.413, 7.235], [8.608, 5.533, 9.977], [6.567, 9.819, 5.328], [0.878, 5.661, 9.658], [1.959, 9.449, 12.101], [7.968, 6.648, 6.342], [6.782, 10.07, 15.599], [10.433, 0.871, 7.538], [6.603, 4.826, 8.334], [6.46, 3.61, 15.044], [10.237, 1.318, 5.983], [3.301, 0.98, 10.6], [9.596, 2.07, 13.28], [10.05, 2.003, 11.76], [2.259, 5.222, 10.691], [8.426, 7.992, 5.486], [3.258, 6.238, 13.954], [5.967, 3.815, 12.279], [3.906, 7.888, 7.892], [3.366, 6.347, 10.497], [9.047, 0.356, 5.358], [1.273, 0.52, 8.369], [5.052, 3.951, 6.512], [8.095, 9.594, 5.86], [8.754, 8.41, 8.425], [6.687, 4.07, 10.848], [4.651, 7.385, 10.605], [3.13, 2.33, 9.624], [2.573, 0.771, 5.829], [4.541, 2.48, 6.963], [5.128, 10.182, 5.993], [7.556, 10.011, 12.171], [4.85, 5.874, 14.036], [8.042, 10.36, 10.653], [6.726, 0.369, 9.917], [6.951, 5.315, 9.852], [4.689, 8.314, 11.888], [1.856, 5.387, 13.748], [2.861, 3.78, 10.3], [0.792, 6.465, 14.249], [2.347, 10.496, 7.264], [7.521, 3.938, 16.164], [4.578, 6.407, 7.743], [9.795, 4.468, 9.809], [1.628, 5.187, 12.144], [6.061, 6.607, 10.257], [10.12, 3.518, 11.016], [7.896, 7.128, 7.911], [5.435, 1.147, 6.675], [3.135, 2.264, 6.167], [9.962, 4.317, 6.955], [9.224, 1.006, 10.776], [4.354, 2.448, 8.57], [2.32, 7.533, 7.653], [6.473, 6.124, 5.985], [8.878, 5.3, 6.232], [1.109, 0.936, 5.148], [4.261, 8.41, 9.367], [0.96, 6.769, 8.129], [9.624, 3.639, 8.402], [4.681, 8.892, 6.878], [5.628, 5.337, 7.136], [1.761, 2.014, 8.825], [3.78, 10.468, 5.069], [1.096, 1.467, 11.675], [1.995, 3.969, 14.492], [1.217, 10.11, 9.68], [6.033, 6.132, 21.572], [7.288, 2.63, 23.154], [10.669, 6.654, 16.144], [5.882, 2.718, 19.37], [8.756, 6.135, 21.759], [6.034, 2.631, 21.572], [5.996, 0.882, 23.529], [6.047, 9.466, 19.521], [5.994, 7.887, 23.528], [5.174, 0.808, 19.954], [4.888, 6.431, 17.678], [9.556, 0.907, 16.107], [0.741, 4.383, 23.52], [9.872, 7.883, 22.047], [10.028, 4.456, 19.933], [9.472, 2.818, 18.07], [7.472, 6.44, 17.728], [5.688, 0.842, 16.739], [1.935, 0.323, 16.584], [7.29, 9.629, 23.154], [7.195, 4.314, 19.125], [3.508, 2.634, 21.768], [6.036, 9.628, 21.57], [9.87, 4.383, 22.046], [0.742, 0.882, 23.521], [1.8, 6.399, 17.309], [8.758, 9.632, 21.76], [4.818, 4.444, 19.911], [2.028, 7.752, 19.605], [4.62, 7.886, 22.058], [3.762, 0.832, 16.148], [8.437, 7.881, 23.577], [3.182, 4.383, 23.58], [10.061, 7.911, 19.994], [5.994, 4.385, 23.529], [1.948, 4.323, 19.219], [8.435, 4.383, 23.572], [2.033, 9.632, 23.154], [5.802, 2.149, 15.131], [0.74, 7.883, 23.521], [9.932, 6.224, 18.117], [10.264, 0.88, 19.795], [6.026, 6.109, 19.325], [4.878, 2.592, 17.73], [0.62, 2.83, 19.319], [0.784, 6.127, 21.564], [7.041, 3.802, 13.519], [2.034, 6.131, 23.152], [7.289, 6.133, 23.153], [4.777, 7.931, 19.903], [7.766, 9.682, 18.341], [5.149, 5.228, 12.572], [9.871, 0.884, 22.048], [3.506, 9.635, 21.768], [3.181, 0.884, 23.583], [3.506, 6.134, 21.766], [0.78, 2.631, 21.566], [8.437, 0.882, 23.575], [4.622, 0.884, 22.059], [7.13, 1.528, 18.124], [9.039, 0.774, 17.962], [0.975, 9.482, 19.552], [8.792, 7.943, 18.452], [4.622, 4.385, 22.057], [7.277, 7.756, 19.791], [8.607, 4.626, 17.722], [2.275, 8.906, 15.862], [0.783, 9.628, 21.566], [8.754, 2.632, 21.76], [2.035, 2.632, 23.152], [3.18, 7.883, 23.581], [0.97, 6.034, 19.443], [10.011, 4.813, 16.061], [5.043, 2.504, 12.282], [3.347, 8.041, 17.868], [6.553, 7.987, 16.263], [10.522, 2.733, 15.298], [3.413, 4.388, 17.322], [10.311, 9.494, 17.931], [5.116, 4.638, 15.093], [5.469, 7.264, 14.505], [5.396, 0.101, 11.689], [9.017, 7.868, 16.15], [4.167, 10.563, 13.493], [8.769, 10.118, 14.28], [3.171, 8.72, 13.785], [1.35, 2.094, 17.523], [5.238, 9.42, 17.616], [1.574, 1.206, 14.806], [3.592, 1.969, 14.21], [2.46, 10.138, 18.472]]}, "run_times": ["melt and quench of 2 cells with the learned potential PET-MAD, 64 runs (163 atoms): 2,127 to 6,183 s each on 4 vCPUs (AMD EPYC, Intel Xeon).", "r²SCAN relaxation in VASP, 128 runs (163 atoms): 764 to 6,133 s each on 16 vCPUs (AMD EPYC, Intel Xeon).", "HSE06 single point in VASP, 4 runs (163 atoms): 1,410 to 1,821 s each on 16 vCPUs (AMD EPYC, Intel Xeon)."]}